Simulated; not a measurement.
{"formula": "Ni0.733Fe0.267Al", "space_group": "Pm-3m", "property": "random alloy", "of": {"alloy": "Ni1-xFexAl", "x": 0.267}, "method": {"name": "r²SCAN on a special quasirandom cell of 60 atoms, at 0 K and without the entropy of mixing", "program": "The DFT code, and icet 4.0 for the arrangement", "known_error": "We have no test on such alloys, and in our tests on eight alloys of two metals, the mixing energy missed the measured or fitted one by 17 meV per atom on average, and by 48 in Cu–Au."}, "notes": ["Those differ slightly, which adds to the error of any difference between the runs, and can by itself fail a check.", "The cell's spins were started in the antiferromagnetic order that was found for FeAl. No other start was tried, so a lower state may exist, and a real alloy's spins may be disordered. The mixing energy is taken from each end member's own lowest state, which for NiAl has no moments.", "In our tests on metals, r²SCAN made strong magnets' moments 14% too large on average, and gave moments to many that have no magnetic order, which can also shift a mixing energy.", "The distances are means over each shared site's 8 nearest atoms.", "The formation energy is relative to ferromagnetic bcc Fe, ferromagnetic fcc Ni and fcc Al.", "Our list of phases has no other structure of this formula, so none was compared.", "r²SCAN puts the magnetic metals Cr, Fe and Co too low in energy beside many of their compounds, so one that has been made can seem unstable, most of all where that element is among its competing phases. In our tests, the formation energies of CoSb, Co₂P, Zr₂Co, HfCo₂, FeGe, FeSi and Cr₃Si lay about 0.1 to 0.2 eV per atom above measured ones, but those of Pt's alloys with Cr or Fe (CrPt₃, FePt, FePt₃ and Fe₃Pt) lay about as far below."], "values": {"mixing_energy_meV_per_atom": -1.5, "interaction_parameter_eV_per_shared_site": -0.016, "formation_energy_eV_per_atom": -0.55, "net_spin_moment_μB_per_atom": null, "mean_sizes_of_spin_moments_in_atomic_spheres_μB": {"Fe": 1.44, "Ni": 0.05}, "density_g_per_cm3": 5.98, "volume_Å3_per_atom": 11.8, "volume_above_vegards_law_percent": -1.5, "mean_nearest_neighbour_distances_Å": {"Ni–Al": 2.49, "Fe–Al": 2.48}}, "structure": {"cell": {"a": 2.868}, "sites": [[{"Ni": 0.733, "Fe": 0.267}, "1a", 0, 0, 0], ["Al", "1b", 0.5, 0.5, 0.5]], "relaxed_in": "r²SCAN", "starting_structure": "one between the relaxed NiAl and FeAl, both begun in the structure of NiAl, which is a measured one from the Crystallography Open Database"}, "ground_state": {"method": "r²SCAN", "program": "dft", "energy_above_hull_meV_per_atom": 26}, "notes_on_the_results": {"notes": ["Among measured and predicted phases the hull is of Ni3Al4 (Ia-3d), NiAl (Pm-3m) and Fe2Al (P-3m1), and lies 28 meV per atom below the end members in this structure, from which the mixing energy is taken.", "The mixing energy takes the end members on the cell's own k-points, and would be −1.4 meV per atom with them on their usual meshes. In our tests on small cells of metals, the k-points left errors of up to 4 meV per atom in the mixing energy.", "The structure is the supercell's average, in NiAl's symmetry, and the atoms lie up to 0.05 Å from its sites. A learned potential took the relaxation's first steps, and DFT finished it.", "The cell's net moment of 0.01 μB per atom doesn't count as a value, since it may depend on this one arrangement, and on how its spins were started."]}, "run_times": {"this_property": ["r²SCAN single point, 22 runs: from 3 s (2 atoms, 500 k-points, spin-polarised) to 30 s (2 atoms, 4,320 k-points) on 4 vCPUs, summing to 2.4 min.", "r²SCAN single point, 2 runs (spin-polarised): 34 s (4 atoms, 2,160 k-points) and 11 min (60 atoms, 144 k-points) on 16 vCPUs (AMD EPYC).", "r²SCAN relaxation, 6 runs: from 4 s (2 atoms, 3,456 k-points, 5 steps) to 15 s (4 atoms, 784 k-points, spin-polarised, 10 steps) on 4 vCPUs, summing to 55 s.", "r²SCAN relaxation, 2 runs (spin-polarised): 13 s (4 atoms, 4,056 k-points, 7 steps) and 6.3 min (60 atoms, 60 k-points, 5 steps) on 16 vCPUs (AMD EPYC).", "r²SCAN single point with band energies (2 atoms, 2,048 k-points, bands at 288 k-points): 3 s on 4 vCPUs (Intel Xeon).", "r²SCAN single point with band energies (4 atoms, 4,056 k-points, bands at 375 k-points, spin-polarised): 9 s on 16 vCPUs (AMD EPYC).", "The learned potential PET-OMat, first guess at the structure, which DFT may not use (2 atoms): 11 s on 4 vCPUs (AMD EPYC).", "r²SCAN single point, 2 runs (2 atoms, spin-polarised): 3 s (500 k-points) and 7 s (2,048 k-points, light settings) on 4 vCPUs.", "r²SCAN relaxation (2 atoms, 3,456 k-points, spin-polarised, 5 steps): 18 s on 4 vCPUs (AMD EPYC).", "The learned potential PET-OMat, relaxations of the shaken end members, with the choice of their supercell (60 atoms): 20 s on 4 vCPUs (AMD EPYC).", "icet and the learned potential PET-OMat, search for a special quasirandom structure, and its relaxation to start DFT from (60 atoms): 21 s on 4 vCPUs (Intel Xeon).", "Together these used 5.2 vCPU-hours.", "Its runs, timed or not, include those on its pure end members."]}}